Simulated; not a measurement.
{"formula": "Sc3HfCu2", "space_group": "P4mm", "property": "Bader charges", "method": {"name": "r²SCAN, with Bader's analysis of the density", "program": "our DFT code", "known_error": "In our tests on over 100 crystals, our DFT code's and VASP's mean charges of an element differed by 0.01 e in the median, and by about 0.3 e at most, in perchlorates, where our DFT code's match a calculation with all the electrons."}, "notes": ["Sites are numbered by element in the order of the structure's list, and are given only where an element's atoms differ by 0.05 e or more.", "A Bader charge is not an oxidation state: in a salt it's usually smaller, and in an alloy it also counts how the atoms share the space.", "Our own script averages the atoms' charges, and gives any maximum of the density on a bond between two like atoms of a non-metal or metalloid to those atoms.", "Electrons between the atoms, as in an electride, count as an atom's unless the density has a maximum there.", "The values leave out spin–orbit coupling.", "The remaining notes are on the crystal's structure and ground state.", "r²SCAN can give a metal moments that are too large, or that the real one lacks, and can choose the wrong order."], "values": {"mean_charges_e": {"Sc": 1.12, "Hf": 0.09, "Cu": -1.59}, "charges_of_unlike_sites_e": {"Sc1": 1.3, "Sc2": 1.05, "Sc3": 1.0, "Cu1": -1.52, "Cu2": -1.66}, "mean_basin_volumes_Å3": {"Sc": 14.7, "Hf": 23.4, "Cu": 23.2}, "electrons_outside_the_atoms_per_formula_unit": 0.26}, "structure": {"cell": {"a": 3.21, "c": 11.241}, "sites": [["Sc", "1a", 0, 0, 0], ["Sc", "1a", 0, 0, 0.2945], ["Sc", "1b", 0.5, 0.5, 0.5068], ["Hf", "1b", 0.5, 0.5, 0.8027], ["Cu", "1a", 0, 0, 0.6563], ["Cu", "1b", 0.5, 0.5, 0.1512]], "relaxed_in": "r²SCAN", "starting_structure": "a calculated one from the Open Quantum Materials Database"}, "ground_state": {"method": "r²SCAN", "program": "our DFT code", "energy_above_hull_meV_per_atom": 87, "magnetic_order": "ferromagnetic"}, "notes_on_the_results": {"notes": ["The density has maxima away from the nuclei, whose 0.26 electrons per formula unit belong to no atom."]}, "run_times": {"this_property": ["Our DFT code, r²SCAN single point with Bader charges (6 atoms, 1,024 k-points, spin-polarised): 3.5 min on 4 vCPUs (Intel Xeon)."]}}